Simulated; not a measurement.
{"formula": "ThOSe", "space_group": "P4/nmm", "property": "Seebeck coefficient against doping and temperature", "of": {"carriers": "electrons"}, "method": {"name": "Boltzmann equation at a constant relaxation time, on r²SCAN's bands with spin–orbit coupling", "program": "The DFT code and BoltzTraP2 26.3.1", "known_error": "In our only tests with gaps over 1 eV in r²SCAN, on three oxides and TiCoSb, whose gaps reach 2.2 eV, it fell short of all 14 measured coefficients, typically by a third."}, "notes": ["BoltzTraP2 interpolated the bands from 98 k-points that symmetry leaves distinct, and misses further points near the edges by about 1 meV.", "Each mass is that of one parabolic band with as many electrons and the same conductivity or Seebeck coefficient.", "The values without an axis are for grains of all orientations side by side.", "While one sign of carrier conducts, the coefficient depends on how the relaxation time changes with energy, and not on its length. The second set of values has scattering in proportion to the density of states, which in doped crystals missed measurements by more, nearly always falling short, and sometimes had the wrong sign.", "The highest power factor is sought among the dopings of 10¹⁷ to 10²¹ per cm³ that give the coefficient the carriers' own sign, and leave the Fermi level within 0.5 eV of the gap.", "Doping only moves the Fermi level in the static crystal's bands, which is crude at 10²¹ per cm³. Phonon drag and polarons are left out, and whether the crystal can be so doped or so heated isn't calculated.", "The remaining notes are on the crystal's structure and ground state.", "The gap in r²SCAN is typically 20 to 30% too narrow, by our tests.", "With spin–orbit coupling a gap in r²SCAN is usually too narrow, so it needn't be nearer the real one than the gap without."], "caution": "Some of these results are doubtful; see the notes after them.", "structure": {"origin_choice": 2, "cell": {"a": 4.038, "c": 7.071}, "sites": [["Th", "2c", 0.25, 0.25, 0.1876], ["O", "2a", 0.75, 0.25, 0], ["Se", "2c", 0.25, 0.25, 0.6384]], "relaxed_in": "r²SCAN", "starting_structure": "a measured one from the Crystallography Open Database"}, "values": {"net_doping_per_cm3": [1e+18, 1e+19, 1e+20, 1e+21], "seebeck_coefficient_microvolt_per_K": {"300 K": [-415, -224, -74, null], "600 K": [-506, -310, -133, null], "900 K": [-550, -362, -176, null]}, "seebeck_coefficient_with_scattering_by_density_of_states_microvolt_per_K": {"300 K": [-366, -180, -48, null], "600 K": [-456, -261, -93, null], "900 K": [-501, -311, -130, null]}, "seebeck_coefficient_by_axis_microvolt_per_K": {"a": {"300 K": [-415, -224, -74, null], "600 K": [-506, -310, -133, null], "900 K": [-551, -362, -177, null]}, "c": {"300 K": [-416, -224, -74, null], "600 K": [-506, -310, -133, null], "900 K": [-544, -360, -174, null]}}, "conductivity_over_relaxation_time_1e18_per_ohm_m_s": {"300 K": [0.056, 0.56, 5.3, null], "600 K": [0.054, 0.54, 5.2, null], "900 K": [0.052, 0.52, 5.0, null]}, "conductivity_over_relaxation_time_by_axis_1e18_per_ohm_m_s": {"a": {"300 K": [0.071, 0.7, 6.7, null], "600 K": [0.068, 0.68, 6.5, null], "900 K": [0.066, 0.65, 6.3, null]}, "c": {"300 K": [0.026, 0.26, 2.5, null], "600 K": [0.025, 0.25, 2.4, null], "900 K": [0.024, 0.24, 2.3, null]}}, "undoped_seebeck_coefficient_microvolt_per_K": {"600 K": -60, "900 K": -72}, "undoped_seebeck_coefficient_with_scattering_by_density_of_states_microvolt_per_K": {"600 K": -94, "900 K": -188}, "undoped_seebeck_coefficient_by_axis_microvolt_per_K": {"a": {"600 K": -104, "900 K": -113}, "c": {"600 K": 134, "900 K": 102}}, "undoped_conductivity_over_relaxation_time_1e18_per_ohm_m_s": {"600 K": 0.00015, "900 K": 0.0077}, "undoped_conductivity_over_relaxation_time_by_axis_1e18_per_ohm_m_s": {"a": {"600 K": 0.00018, "900 K": 0.0094}, "c": {"600 K": 8.1e-05, "900 K": 0.0044}}, "undoped_carriers_of_each_sign_per_cm3": {"600 K": 1400000000000000.0, "900 K": 8.4e+16}, "fermi_level_above_the_conduction_band_bottom_eV": {"300 K": [-0.06, 0.01, 0.14, null], "600 K": [-0.17, -0.05, 0.12, null], "900 K": [-0.31, -0.13, 0.09, null]}, "conductivity_mass_in_electron_masses": {"300 K": [0.51, 0.51, 0.53, null], "600 K": [0.52, 0.53, 0.54, null], "900 K": [0.54, 0.55, 0.56, null]}, "seebeck_mass_in_electron_masses": {"300 K": [0.54, 0.55, 0.55, null], "600 K": [0.55, 0.55, 0.56, null], "900 K": [0.55, 0.55, 0.56, null]}, "highest_power_factor_over_relaxation_time_1e10_W_per_m_K2_s": {"300 K": 3.4, "600 K": 9.1, "900 K": 16}, "doping_at_that_power_factor_per_cm3": {"300 K": 3e+19, "600 K": 1e+20, "900 K": 2e+20}, "seebeck_coefficient_at_that_power_factor_microvolt_per_K": {"300 K": -134, "600 K": -136, "900 K": -141}, "gap_of_these_bands_eV": 1.03}, "ground_state": {"method": "r²SCAN", "program": "dft", "energy_above_hull_meV_per_atom": 0, "magnetic_order": "none"}, "notes_on_the_results": {"notes": ["The bands have a gap of 1.03 eV, against a gap of 1.23 eV without spin–orbit coupling. r²SCAN puts empty f bands too low and filled ones too high, so these results would be unreliable if the narrow f bands of Th lay near a band edge, which this calculation doesn't tell.", "Within 0.3 eV of their bottom, the conduction bands have minima at Γ (one valley).", "The undoped values hang on the gap, and the coefficient above all on the assumption that electrons and holes have the same relaxation time. At 600 and 900 K they hold only for a perfect crystal, since a real one's defects can outnumber so few carriers. At 300 K the gap is too wide for the sums to give them.", "A null Seebeck coefficient at one doping is where the Fermi level would lie over 0.5 eV beyond the gap, which wasn't calculated."]}, "run_times": {"this_property": ["r²SCAN+SOC single point with band energies, 2 runs (6 atoms, 72 k-points): 8 s (bands at 50 k-points) and 10 s (bands at 48 k-points) on 16 vCPUs (Intel Xeon).", "r²SCAN+SOC single point with band energies (6 atoms, 72 k-points, bands at 24 k-points): 26 s on 4 vCPUs (Intel Xeon).", "BoltzTraP2, band interpolation and Boltzmann transport (6 atoms, 5 bands, 98 irreducible k-points): 5 s on 4 vCPUs (AMD EPYC).", "BoltzTraP2, band interpolation and search for valleys (6 atoms, 5 bands, 98 irreducible k-points): 3 s on 4 vCPUs (AMD EPYC).", "Together these used 7.1 vCPU-minutes."]}}